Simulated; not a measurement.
{"formula": "C8H12I2", "space_group": "C2/c", "property": "relaxed structure and formation energy", "method": {"name": "r²SCAN+rVV10", "program": "dft", "known_error": "On molecular and organic crystals with hydrogen in our tests, none with a Hubbard U, it put 14 formation energies 0.1 eV per atom below their measured enthalpies, and made volumes 5% too small, on average. Its competing phases and elements may have used any of our builds. Put on one zero, their energies agreed within 0.13 meV per atom in nine of ten, but about one magnetic run in fifty ended in another state."}, "notes": ["A learned potential took the relaxation's first steps, and DFT finished it. No distortion of lower symmetry was looked for, except any that an order of spins or orbitals brings, so the crystal may be unstable against one.", "The values with spin–orbit coupling rest on a further run, with no atom moved. All the others leave it out.", "The hull is built from a list of measured and predicted phases of these elements, in the same method. Most of those were relaxed by a learned potential and then loosely by DFT, which in a few left the potential's cell as it was.", "The formation energy leaves out zero-point energy, which matters with so much hydrogen.", "The cohesive energy is relative to free atoms, and not to free molecules.", "An organic compound can lie far above the hull and still keep, since its bonds change only over high barriers.", "The groups are judged by their atoms' distances, and leave out bonds to metals.", "A label such as C1 counts that element's sites, in the structure's order.", "The formation energy is relative to graphite, H₂ molecules and solid I₂.", "Our list of phases has no other structure of this formula, so none was compared.", "In a crystal of molecules, the gap in r²SCAN+rVV10 was typically 35 to 45% narrower than by G₀W₀ in our tests."], "structure": {"cell": {"a": 12.552, "b": 6.379, "c": 12.743, "beta": 94.55}, "sites": [["C", "8f", 0.0382, 0.1637, 0.127], ["C", "8f", 0.038, 0.0339, 0.2099], ["C", "8f", 0.0497, 0.3213, 0.3933], ["C", "8f", 0.1196, 0.1687, 0.048], ["H", "8f", 0.0165, 0.48, 0.3888], ["H", "8f", 0.0809, 0.1463, 0.9687], ["H", "8f", 0.0865, 0.3004, 0.4735], ["H", "8f", 0.1111, 0.3097, 0.338], ["H", "8f", 0.1568, 0.3241, 0.0484], ["H", "8f", 0.1823, 0.0519, 0.0621], ["I", "8f", 0.1557, 0.2106, 0.7326]], "relaxed_in": "r²SCAN+rVV10", "before_relaxation": {"source": "a measured one from the Crystallography Open Database", "space_group": "C2/c", "cell": {"a": 12.614, "b": 6.607, "c": 12.921, "beta": 94.59}, "sites": [["C", "8f", 0.0374, 0.1669, 0.1292], ["C", "8f", 0.0381, 0.0406, 0.2099], ["C", "8f", 0.0494, 0.3231, 0.3889], ["C", "8f", 0.1177, 0.1706, 0.0497], ["H", "8f", 0.0187, 0.4589, 0.3803], ["H", "8f", 0.0817, 0.149, 0.9805], ["H", "8f", 0.0832, 0.3086, 0.4595], ["H", "8f", 0.1027, 0.3033, 0.3387], ["H", "8f", 0.1538, 0.3021, 0.0517], ["H", "8f", 0.1702, 0.063, 0.0649], ["I", "8f", 0.1542, 0.192, 0.7321]]}}, "values": {"formation_energy_eV_per_atom": -0.036, "energy_above_hull_meV_per_atom": 140, "cohesive_energy_eV_per_atom": 4.25, "band_gap_eV": 3.27, "gap_is_direct": false, "least_direct_gap_eV": 3.4, "density_g_per_cm3": 2.36, "volume_Å3_per_atom": 11.56, "magnetic_order": "none", "formation_energy_with_spin_orbit_eV_per_atom": -0.034, "band_gap_with_spin_orbit_eV": 3.21, "least_direct_gap_with_spin_orbit_eV": 3.31, "covalent_groups_of_non_metals_per_formula_unit": {"C8H12I2": 1}, "dimensions_of_bonding": 0, "is_polar": false, "nearest_neighbours_Å": {"C–H": 1.09, "C–C": 1.34, "C–I": 2.15}, "neighbours": {"C1": "3 C (1 at 1.34, 1 at 1.49 and 1 at 1.50 Å)", "C2": "2 C at 1.34 and 1.45 Å (127° apart) and 1 I at 2.15 Å", "C3 and C4": "3 H at 1.09 to 1.10 Å and 1 C at 1.49 to 1.50 Å", "H1, H2, H3, H4, H5 and H6": "1 C at 1.09 to 1.10 Å", "I": "1 C at 2.15 Å"}, "lowest_mixture_of_other_formulas": [{"formula": "CH4", "space_group": "I-43m", "share_of_atoms": 0.682, "formation_energy_eV_per_atom": -0.258, "structure_is_from": "the Materials Project"}, {"formula": "C", "share_of_atoms": 0.227}, {"formula": "I2", "share_of_atoms": 0.091}], "energy_above_that_mixture_meV_per_atom": 140}, "measured": ["Measured at 143 K: a = 12.614 Å, b = 6.607 Å, c = 12.921 Å and β = 94.59° (Jones et al., Acta Crystallographica C, 1997; COD 2006306). The relaxed volume is 5.2% smaller. In the measured cell, the relaxed fractional coordinates put every atom but H within 0.13 Å of its measured place, and every H within 0.19 Å. A measured place of H is often rough, above all where it was found with X-rays, which hardly see H and put it too near the atom that it is bonded to.", "Measured: volume 12.20 Å³/atom (143 K, diffraction)."], "notes_on_the_results": {"notes": ["Its volume ends 5% smaller than in the measured structure from which it began. The calculation leaves out thermal and zero-point expansion.", "The strongest bonds, judged by their lengths, form separate C₈H₁₂I₂ groups, and the shortest contact between those is H–H at 2.66 Å. Between atoms other than H it is C–C at 3.56 Å.", "No moments survive from a start with parallel spins.", "The band gap is indirect, from the zone-boundary point k = (1, 0, 0) to a point near k = (0.4, 0, 0.37). The least direct gap lies at the zone-boundary point k = (1, 0, 0). Here k is in the reciprocal axes of the conventional cell."]}, "run_times": {"relaxation_and_ground_state": ["The learned potential PET-MAD, first guess at the structure, which DFT may not use (44 atoms): 14 s on 4 vCPUs (AMD EPYC).", "r²SCAN+rVV10 single point, 2 runs (44 atoms): 6 s (18 k-points) and 11 s (24 k-points, spin-polarised) on 16 vCPUs (Intel Xeon).", "r²SCAN+rVV10 relaxation, 2 runs (44 atoms): 12 s (80 k-points, 2 steps) and 23 s (24 k-points, 13 steps) on 16 vCPUs (Intel Xeon).", "r²SCAN+rVV10 single point with band energies, 3 runs (44 atoms, 24 k-points): from 7 s (bands at 10 k-points) to 13 s (bands at 63 k-points) on 16 vCPUs (Intel Xeon), summing to 30 s.", "r²SCAN+rVV10+SOC single point with band energies (44 atoms, 18 k-points, bands at 11 k-points): 18 s on 16 vCPUs (Intel Xeon).", "Together these used 28 vCPU-minutes."]}}